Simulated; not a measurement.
{"formula": "Ba2PdScO6", "space_group": "Fm-3m", "property": "electric field gradients and quadrupole couplings", "method": {"name": "r²SCAN", "program": "dft", "known_error": "In our tests on 74 crystals, none a known magnet or with a U, 83 quadrupole couplings lay typically 10% from the measured ones, but small ones can be far off, and in four salts with nearly degenerate d orbitals Fe's Mössbauer splittings were mostly 1.6 to 3 times too large."}, "notes": ["The gradients are for atoms at rest. Vzz is the tensor's principal value of largest size. A coupling is the size of eQVzz/h, for the isotope's tabulated quadrupole moment Q (Stone, IAEA, INDC(NDS)-0833, 2021).", "The gradients are those of the magnetic state, whose order, uneven filling of the orbitals or slight distortion can give a site a gradient or an asymmetry that the structure's symmetry forbids. Where it makes a site's atoms differ, the largest is given. An NQR line leaves out the hyperfine field of that order, which would split it.", "The remaining notes are on the crystal's structure and ground state.", "Without a U, r²SCAN can turn an insulating oxide or halide with moments into a metal.", "r²SCAN can give a metal moments that are too large, or that the real one lacks, and can choose the wrong order."], "caution": "The crystal's structure or ground state is in some doubt; see the notes after the results.", "values": {"sites": {"Ba": {"Vzz_1e21_V_per_m2": 0.0}, "Pd": {"Vzz_1e21_V_per_m2": 0.0}, "Sc": {"Vzz_1e21_V_per_m2": 0.0}, "O": {"Vzz_1e21_V_per_m2": 11.3, "asymmetry": 0.0, "Vzz_axis": "along ⟨100⟩ (along its bonds to Pd and Sc)", "isotope": "17O", "quadrupole_coupling_size_MHz": 7.02, "highest_NQR_line_MHz": 2.11}}}, "structure": {"cell": {"a": 8.144}, "sites": [["Ba", "8c", 0.25, 0.25, 0.25], ["Pd", "4a", 0, 0, 0], ["Sc", "4b", 0.5, 0.5, 0.5], ["O", "24e", 0.2438, 0, 0]], "relaxed_in": "r²SCAN", "starting_structure": "a calculated one from the Alexandria database"}, "ground_state": {"method": "r²SCAN", "program": "dft", "energy_above_hull_meV_per_atom": 8, "magnetic_order": "ferromagnetic"}, "notes_on_the_results": {"notes": ["Among the atoms of O, Vzz lies along 3 different directions.", "By Löwdin's projections, O's p orbital along the axis of Vzz holds 1.46 electrons, and the two across it 1.72 each on average. These counts move charge from anions to cations, so they compare only between sites with like neighbours, and to about 0.03 electron. In our tests such counts followed large changes of a gradient, but not always those of about 10%.", "The remaining notes are on the crystal's structure and ground state.", "The Pd ions lie on a symmetry axis and, by a rough count from the net moment, may have their d level partly filled. Uniform strains that split it led to no clearly lower state, but no run started from a Jahn–Teller distortion that alternates from ion to ion. So r²SCAN could have missed a gap that needs such a distortion, or an order of the orbitals or charges."]}, "run_times": {"this_property": ["r²SCAN single point with electric field gradients (10 atoms, 14×14×14 k-mesh, spin-polarised): 20 s on 16 vCPUs (AMD EPYC).", "r²SCAN single point with electric field gradients (10 atoms, 11×11×11 k-mesh, spin-polarised): 27 s on 4 vCPUs (AMD EPYC).", "r²SCAN single point (10 atoms, 1,024 k-points, spin-polarised): 33 s on 4 vCPUs (AMD EPYC).", "Together these used 9.3 vCPU-minutes."]}}